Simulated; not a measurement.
{"formula": "Sc6C3Se2", "space_group": "C2/m", "property": "orbital make-up of the electronic states", "method": {"name": "r²SCAN, with Löwdin's projections of the states", "program": "our DFT code", "known_error": "In our tests on 61 crystals, our DFT code and VASP agreed within 0.05 eV on a centre and 1 point on a share nine times in ten, but another choice of orbitals often changes a share by 10 to 60% of itself, and typically moves a centre by 0.1 eV, or by 0.3 for an early metal's d and 0.7 for a metal's p."}, "notes": ["Our DFT code projects the states on free atoms' orbitals, made orthogonal by Löwdin's method, and our own script averages over energy, so counts and shares are approximate.", "A shell's centre is the mean energy of the middle 80% of its filled states, over all its element's atoms, and its marks are the means around their 10% and 90% points. Its count includes its share of the bonds, so a formally empty shell has one too.", "Energies are from the Fermi level, and states are counted down to −17 eV. A shell may have gaps between its marks, so its centre is a mean and needn't be a level. Weight in a distant band can pull a mark far out, and the centre too.", "Densities of states are of both spins, and are converged to about 5%, except beside narrow peaks and in dips. Those at the Fermi level are averaged over about 0.1 eV, so beside a steep edge they take in its tail.", "The rest of the states lies in shells that aren't named, such as most elements' outer s, or in no orbital, as between the atoms. Most metals' empty p shells aren't projected on, so their neighbours' counts and shares take in part of that weight.", "The d shell of Sc is wide enough to take in part of the neighbours' states, so its weight in the filled states and at the Fermi level can be too high.", "These states are calculated without spin–orbit coupling, which would split Se 4p."], "caution": "The crystal's structure or ground state is in some doubt; see the notes after the results.", "values": {"filled_shells": {"Sc 3d": {"electrons_per_atom": 1.8, "centre_eV": -2.84, "lower_mark_eV": null, "upper_mark_eV": -0.7}, "C 2p": {"electrons_per_atom": 3.5, "centre_eV": -2.37, "lower_mark_eV": -3.6, "upper_mark_eV": -1.8}, "Se 4p": {"electrons_per_atom": 4.8, "centre_eV": -4.38, "lower_mark_eV": -5.6, "upper_mark_eV": -2.5}}, "states_at_the_fermi_level_per_eV_per_atom": 0.36, "mean_states_per_eV_per_atom_in_ranges_from_the_fermi_level": {"−1.5 to 0 eV": 0.12, "−0.3 to 0 eV": 0.25, "0 to 0.3 eV": 0.38, "0 to 1.5 eV": 0.42}, "shares_at_the_fermi_level_percent": {"Sc 3d": 87, "C 2p": 2, "Se 4p": 1, "the rest": 10}, "states_at_the_fermi_level_per_eV_per_atom_of_its_element": {"Sc 3d": 0.57, "C 2p": 0.03, "Se 4p": 0.029}}, "structure": {"cell": {"a": 5.957, "b": 10.315, "c": 6.492, "beta": 107.88}, "sites": [["Sc", "4i", 0.2653, 0, 0.8104], ["Sc", "8j", 0.2291, 0.1691, 0.1946], ["C", "2a", 0, 0, 0], ["C", "4g", 0, 0.3321, 0], ["Se", "4h", 0, 0.1659, 0.5]], "relaxed_in": "r²SCAN", "starting_structure": "a calculated one from the Alexandria database"}, "ground_state": {"method": "r²SCAN", "program": "our DFT code", "energy_above_hull_meV_per_atom": 0, "magnetic_order": "ferromagnetic", "kind_of_order_is_decided_in_this_method": false}, "notes_on_the_results": {"notes": ["Part of Sc 3d lies far down, among the s bands, which pull its lower mark down to −8.1 eV, so that isn't given as a value.", "Within 1.5 eV of the Fermi level the density of states, per eV and atom and averaged over about 0.1 eV, is highest (0.66) at the upper end of that range. Unaveraged, it is under 0.002, as in a gap or a very light band, from about −1.48 to −1.23 eV.", "The remaining notes are on the crystal's structure and ground state.", "The magnetic order is undecided, since a rougher run with opposed spins, which are slight within the atomic spheres, ended near or below parallel spins and wasn't followed up. DFT often gives a metal weak moments that the real one lacks, so this one's may not be real."]}, "run_times": {"this_property": ["Our DFT code, r²SCAN single point with density of states (11 atoms, 294 k-points, 1,859-point k-mesh for the density of states, spin-polarised): 60 s on 16 vCPUs (AMD EPYC)."]}}